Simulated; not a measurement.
{"formula": "Co2As", "space_group": "P-62m", "property": "magnetic moments under pressure", "method": {"name": "r²SCAN, from cells of slightly less and more volume with the shape and atoms relaxed, at 0 K", "program": "dft", "known_error": "In our tests of r²SCAN on three strongly magnetic metals, the net moment's fall with pressure was within 12% of the measured one in two of them, but three times too small in YFe₂, and in 29 crystals whose d ln m/d ln V was 1 or more, another meta-GGA found no magnetic order in half, and typically differed by a factor of two in the rest."}, "notes": ["The remaining notes are on the crystal's structure and ground state.", "A real form can lie above another if it is made at high pressure or temperature. DFT can also misrank two forms, as r²SCAN puts rutile above anatase, and hcp Co above bcc.", "r²SCAN puts the magnetic metals Cr, Fe and Co too low in energy beside many of their compounds, so one that has been made can seem unstable, most of all where that element is among its competing phases.", "r²SCAN can give a metal moments that are too large, or that the real one lacks, and can choose the wrong order."], "caution": "The crystal's structure or ground state is in some doubt; see the notes after the results.", "values": {"log_moment_slope_with_log_volume": 1.65, "hydrostatic_bulk_modulus_GPa": 164}, "structure": {"cell": {"a": 11.763, "c": 3.637}, "sites": [["Co", "3f", 0.2042, 0, 0], ["Co", "3f", 0.688, 0, 0], ["Co", "3g", 0.3728, 0, 0.5], ["Co", "3g", 0.8732, 0, 0.5], ["Co", "6j", 0.1767, 0.455, 0], ["Co", "6k", 0.1735, 0.6258, 0.5], ["As", "1a", 0, 0, 0], ["As", "2c", "1/3", "2/3", 0], ["As", "3f", 0.4935, 0, 0], ["As", "6k", 0.1589, 0.8223, 0.5]], "relaxed_in": "r²SCAN", "starting_structure": "a measured one from the Crystallography Open Database"}, "ground_state": {"method": "r²SCAN", "program": "dft", "energy_above_hull_meV_per_atom": 133, "magnetic_order": "ferrimagnetic"}, "notes_on_the_results": {"notes": ["With 2% less and more volume (steps of 0.02 in ln V), and the shape and atoms relaxed, in the same magnetic order, the pressure changes by +3.46 and −3.12 GPa, which is a bulk modulus of 164 GPa. Each 1% of volume changes a by 0.27% and c by 0.47%.", "The integral of the spin density's size, which is 0.71 μB per atom, changes by −3.37% when squeezed and by +3.23% when stretched, so d ln m/d ln V is 1.65. The net moment changes by −0.014 and +0.014 μB per formula unit.", "The remaining notes are on the crystal's structure and ground state.", "Another structure of this formula, one built by analogy with a form of Co₂P, in space group Pnma, lies 6 meV per atom below the crystal."]}, "run_times": {"this_property": ["r²SCAN relaxation in a fixed cell, 7 runs (36 atoms, 350 k-points, spin-polarised): from 4.9 min (1 step) to 10 min (4 steps) on 16 vCPUs (Intel Xeon), summing to 56 min."]}}